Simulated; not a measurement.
{"formula": "TaVNiPt", "space_group": "Pmmm", "property": "electric field gradients and quadrupole couplings", "method": {"name": "r²SCAN", "program": "our DFT code", "known_error": "These runs use's own PAW data, which differ from the ground state's."}, "notes": ["The gradients are for atoms at rest. Vzz is the tensor's principal value of largest size. A coupling is the size of eQVzz/h, for the isotope's tabulated quadrupole moment Q (Stone, IAEA, INDC(NDS)-0833, 2021).", "Spin–orbit coupling is left out, which can move the gradients at and beside Ta and Pt. In our tests it moved some heavy elements' by next to nothing, and Bi's in Bi₂Se₃ by over half.", "We haven't compared a gradient at Pt with measurement, so the known error doesn't cover it."], "caution": "Some of these results are doubtful; see the notes after them.", "structure": {"cell": {"a": 3.692, "b": 3.842, "c": 3.942}, "sites": [["Ta", "1a", 0, 0, 0], ["V", "1f", 0.5, 0.5, 0], ["Ni", "1d", 0.5, 0, 0.5], ["Pt", "1g", 0, 0.5, 0.5]], "relaxed_in": "r²SCAN", "starting_structure": "a calculated one from the Alexandria database"}, "values": {"sites": {"Ta": {"Vzz_1e21_V_per_m2": 2.73, "asymmetry": 0.5, "isotope": "181Ta", "quadrupole_coupling_size_MHz": 210, "highest_NQR_line_MHz": 43.7}, "V": {"Vzz_1e21_V_per_m2": 2.89, "asymmetry": 0.44, "isotope": "51V", "quadrupole_coupling_size_MHz": 3.63, "highest_NQR_line_MHz": 0.762}, "Ni": {"Vzz_1e21_V_per_m2": -2.59, "asymmetry": 0.18, "isotope": "61Ni", "quadrupole_coupling_size_MHz": 10.1, "highest_NQR_line_MHz": 5.09}, "Pt": {"Vzz_1e21_V_per_m2": -13.6, "asymmetry": 0.23, "Vzz_axis": "along c"}}}, "ground_state": {"method": "r²SCAN", "program": "our DFT code", "energy_above_hull_meV_per_atom": 71, "magnetic_order": "none"}, "notes_on_the_results": {"notes": ["By Löwdin's projections in our DFT code, Pt's d orbitals hold 8.83 electrons, and dxy + dx²−y² − (dxz + dyz)/2 − dz² is +0.07, with z along the axis of Vzz. These counts move charge from anions to cations, so they compare only between sites with like neighbours, and to about 0.03 electron. A positive imbalance makes Vzz more positive, but uneven p orbitals, which aren't counted, often outweigh it.", "The gradient at Pt is what is left of large parts that cancel.", "The gradient at Ni is less sure than the known error says. In our repeats of gradients over 0.3 × 10²¹ V/m² that passed our other checks, our DFT code's and VASP's sizes differed by over a quarter at 17 of 48 sites of Ni, against 4% of the sites of most other elements.", "At Ta, V and Ni, a coarser mesh of k-points may change the gradient by up to a quarter, or by 0.04 × 10²¹ V/m² where it is small."]}, "run_times": {"this_property": ["Our DFT code, r²SCAN single point with electric field gradients (4 atoms, 17,556 k-points): 4.3 min on 4 vCPUs (Intel Xeon).", "Our DFT code, r²SCAN single point with electric field gradients on a coarser k-mesh as a check (4 atoms, 7,072 k-points): 1.9 min on 4 vCPUs (Intel Xeon).", "Our DFT code, r²SCAN single point (4 atoms, 3,744 k-points): 49 s on 4 vCPUs (Intel Xeon).", "Together these used 28 vCPU-minutes."]}}